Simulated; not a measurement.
{"formula": "YTe3", "space_group": "Cmcm", "property": "optical response and colour of a metal", "method": {"name": "r²SCAN+rVV10", "program": "dft", "known_error": "In our tests on 21 metals, its reflectance near 633 nm missed the measured one by 4 percentage points in the median, but by 19 to 28 in copper, TiN and AuAl₂, and in an earlier test by 38 in VN."}, "notes": ["The spectrum is that of independent particles, without local fields or spin–orbit coupling. The free electrons' damping isn't calculated, but taken as 0.1 eV. The transitions between bands are smeared by 0.1 eV, and their lifetimes, which would smooth peaks and dips, are left out.", "Local fields would change ε most for light polarised perpendicular to its layers.", "The lowest plasmon is taken as the first energy at which ε₁ rises through zero with an ε₂ under 2, or under 5 if that zero is sharp. The strongest peak of energy loss can lie far higher. Over 8 eV ε₁ often grazes zero, so the plasmon can be many eV wide, and another zero could have counted. Its energy hasn't been tested against measurement."], "structure": {"cell": {"a": 4.272, "b": 25.743, "c": 4.363}, "sites": [["Y", "4c", 0, 0.1702, 0.25], ["Te", "4c", 0, 0.2942, 0.25], ["Te", "4c", 0, 0.5726, 0.25], ["Te", "4c", 0, 0.9272, 0.25]], "relaxed_in": "r²SCAN+rVV10", "starting_structure": "a calculated one from the Materials Project"}, "values": {"unscreened_plasma_energy_of_free_electrons_eV": 5.96, "least_unscreened_plasma_energy_over_polarisations_eV": 0.62, "polarisation_of_plasmon_and_onset": "along c", "lowest_plasmon_eV": 16.62, "interband_onset_eV": null, "reflectance_percent": {"450 nm": 33, "550 nm": 42, "633 nm": 64, "650 nm": 65}, "permittivity_at_633_nm": {"ε1": -2.8, "ε2": 2.6}, "dip_in_reflectance": {"wavelength_nm": 480, "reflectance_percent": 28}, "interband_ε2": {"0.5 eV": 27, "0.75 eV": 32, "1 eV": 13, "1.25 eV": 6.4, "1.5 eV": 3.9, "2 eV": 2.2, "3 eV": 7.7, "5 eV": 9.8}, "plasmonic_quality_−ε1/ε2_at_633_nm": 1.1, "colour_CIELAB": {"L*": 73, "a*": 17, "b*": 16, "C*": 24}, "sunlight_absorbed_by_an_opaque_piece_percent": 42, "daylight_through_a_10_nm_film_percent": 56, "width_of_hyperbolic_range_eV": 1.92, "absorption_of_a_small_sphere_in_water_um2_per_um3": {"400 to 700 nm": 22, "700 to 1350 nm": 1.9}, "mean_interband_ε2_from_800_to_2500_nm": 17}, "ground_state": {"method": "r²SCAN+rVV10", "program": "dft", "energy_above_hull_meV_per_atom": 0, "magnetic_order": "none"}, "notes_on_the_results": {"notes": ["A reflectance is a flat surface's at normal incidence, and the colour is that of its mirror reflection in daylight. They and ε are means over polarisations. The film is free-standing, and the sunlight is AM1.5G. The sphere is far smaller than the wavelength, and a value for a range is a mean over photon energy. The dip is the lowest clear local minimum from 390 to 750 nm, and its place is only rough.", "The crystal is so anisotropic that the film is calculated from the whole tensor of ε, and not from its mean. The film's value is the daylight that passes through flat grains which are much wider than the wavelength, averaged over all their orientations, for unpolarised light that falls face on. A single crystal 10 nm thick would pass 48 to 65%, depending on its orientation. A film whose grains are far smaller than its thickness would pass 56%, by Bruggeman's effective medium. We haven't tested either model of the grains against a measured film, and grains of a size between them can give a value outside both.", "The free electrons' plasma energy is 5.96 eV (7.1 along a, 0.6 along b and 7.4 along c). The plasmon is given for light polarised along c, where the crystal conducts best. That polarisation's ε₁ first rises through zero at 2.45 eV, but with an ε₂ of 5.2 that is too damped to count as a plasmon. The lowest zero that is sharp, or has little loss, is the plasmon at 16.62 eV.", "Up to 8 eV, the mean ε₂ of the transitions between bands has local peaks of 33 at 0.7 eV and 12 at 4.4 eV. For light polarised along c, the ε₂ of the transitions between bands is already over 1 at 0.3 eV, the lowest energy that is looked at, so no onset is given. A clear window, in which it stays under 1 just above the plasmon, is looked for only where the plasmon lies under 5 eV.", "At 633 nm, by axis, ε is −8.9 + 3.2i along a, 10 + 1.5i along b and −9.6 + 3.1i along c. Depending on the polarisation, it reflects 82% along a, 27% along b and 83% along c, a contrast of 56 points.", "Between 0.5 and 5 eV, a small sphere of it in water absorbs with its most prominent peak at 2.20 eV, where its cross-section for each volume is 51 μm² per μm³ and ε is −3.8 + 3.1i for the polarisation that absorbs most. The sphere's plasmon needs ε₁ near −3.5 and a small ε₂.", "From 0.3 eV, the lowest energy that is looked at, to 2.22 eV the crystal is hyperbolic: ε₁ is negative for one polarisation and positive for another, and in both larger in size than ε₂. The loss matters least at 1.56 eV, where ε is −21 + 5.9i along a, 9.0 + 1.7i along b and −22 + 5.7i along c. Its upper end is set by the negative ε₁, where ε is −3.2 + 3.2i along c."]}, "run_times": {"this_property": ["r²SCAN+rVV10 single point with independent-particle optics (8 atoms, 240 k-points, 75 empty bands): 30 min on 4 vCPUs (AMD EPYC)."]}}